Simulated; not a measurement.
{"fragment": "AlH(CH3)", "formula": "AlCH4", "covered_by": "Al*, 16 in the cell, or 15.8 a nm²", "face": "RhAl(110)", "about": "Part of a network of reactions for the thermal atomic layer deposition of RhAl on itself. The slab was cut from the crystal at rev-vdW-DF2's lattice (a = 2.990 Å), and is 6.4 Å thick, with its lowest 50% of atoms held and Al and Rh outermost. In rev-vdW-DF2 it had the lowest surface energy of 8 endings of 5 low-index faces that aren't polar, each in its smallest cell, at chemical potentials midway between those of the film's equilibria with its two neighbouring solids. In rev-vdW-DF2's tests of this slab with Cl, CO and an adatom, a finer k-mesh than the energies' moved an energy of adsorption by up to 0.04 eV (2.3%), a wider cell (where the site was the same) by 0.009 eV (0.5%), and more held layers by 0.06 eV (3.7%), where the percentages are of those energies' mean size.", "method": "Plane-wave PAW DFT in our DFT code. rev-vdW-DF2 made the structures and vibrations, from starts that learned potentials proposed, and r²SCAN+rVV10, optB88-vdW and RPBE are single points on those structures. optB88-vdW is close kin to rev-vdW-DF2, so their agreement shows little. RPBE has no dispersion, so it binds large fragments too weakly, to the slab and to each other. A star marks what is adsorbed. Energies are electronic, with no zero-point energy unless they say so. PET-MAD ran with D3 dispersion. The slab is Al32Rh32, with its lowest 32 atoms held, in a cell of 1.01 nm² by 27.5 Å, with a dipole correction. Its k-mesh is 2×2 shifted for structures and 3×3 for energies, which are extrapolated from a Gaussian smearing of 0.2 eV. Each energy had a search for lower electronic states. rev-vdW-DF2's also tested for a magnet, and the other methods have spin only where it found one. In a bond or a structure the slab's atoms are marked (s) and the layer's (l), and z is from the slab's highest atom under the layer alone. Atoms count as bonded within 1.22 times the sum of their covalent radii plus 0.1 Å, and hollows of different stacking aren't told apart. Wavenumbers are with the slab held still, so by the reduced mass the stretch of a bond to one of its atoms is too low, by up to about half where that atom is much the lighter. The layer is held still too, so the stretch of a heavy atom's bond to one of its light atoms can be several times too low. The layer serves as the surface. Its atoms stay near their places in the lowest arrangement found in which all touch the slab, and none of the slab's moves by over about 1.8 Å. Each energy is taken against that layer alone. Whatever the equation names is added to the whole layer. Whether such a layer would form, or last at a process's temperature, isn't tested here.", "the_layer_alone_in_rev-vdW-DF2": {"copies_by_their_bonds": {"Al to 1 Al and 1 Rh": 4, "Al to 1 Al and 2 Rh": 4, "Al to 2 Al and 1 Rh": 4, "Al to 2 Al": 2, "Al to 2 Al and 2 Rh": 2}, "contacts_of_bonding_length_between_copies": {"Al–Al": 48}}, "known_errors": ["Against 9 binding energies of H, O and small molecules on Ru, Rh and Ir, derived from measurements, the mean absolute error was 0.33 eV (29% of the mean size) in rev-vdW-DF2, 0.49 (43%) in r²SCAN+rVV10, 0.33 (29%) in optB88-vdW and 0.29 (25%) in RPBE. In rev-vdW-DF2, all of them were too strong. RPBE's error is mostly that of NH₃ and two alkanes, which it binds too weakly or not at all. In rev-vdW-DF2, 7 differences between them of over 0.2 eV (0.61 on average) were 25% off, and 100% had the right sign. So rev-vdW-DF2 missed our pass mark (0.2 eV and 25%, with differences under 50% off and 85% right in sign). Trends between faces are barely tested. No measured case had a halogen, a precursor or a large ligand, or was on Mo or a compound.", "In all 26 whole reactions that were checked against tabulated enthalpies (of metal halides, carbonyls and RuO₄), all four methods put the way from the gaseous precursor to the film too far uphill, by a mean 1.6 to 1.9 eV a molecule (47% to 57% of the mean size). Their spread doesn't show this error, and how it's shared among the steps is unknown.", "That check is of clean faces. Among spectators only two values were checked, water's binding among O on Ru and CO's barrier to burning among O on Rh (with 0.44 of a layer, against the measured 0.5), and the mean absolute error was 0.18 eV (20% of the mean size) in rev-vdW-DF2, 0.33 (37%) in r²SCAN+rVV10, 0.18 (21%) in optB88-vdW and 0.27 (30%) in RPBE. These are too few for a pass.", "A lower arrangement may exist. A fragment that is no step's reactant has seldom had such a start.", "Of 161 random states and tops on covered faces, a search twice as long from another seed found one lower by over 0.1 eV for 29 (18%), by 1.12 eV at most, and only a higher one for 25. It found one for 1 of the 2 that had none.", "In 14 random cases with no spin in the narrower cells, VASP's r²SCAN+rVV10 gave the saddles' heights over their two ends within 0.008 eV of this program's on average (1.0% of their mean size), and 0.04 eV at worst."], "search": "The learned potential PET-MAD relaxed 40 starts, and then 16 changes to the lowest. Another learned potential relaxed the lowest again, with more starts. DFT relaxed 5 of the proposed structures.", "reaction": "Al(solid) + CH4(g) → AlH(CH3)*", "its_energy_eV": {"covered": {"rev-vdW-DF2": 0.06, "r²SCAN+rVV10": 0.25, "optB88-vdW": -0.11, "RPBE": 0.48, "range": "0.59 eV, 262% of their mean size (0.36 eV without RPBE)", "signs": "differ"}, "clean": {"rev-vdW-DF2": -1.36, "r²SCAN+rVV10": -1.55, "optB88-vdW": -1.4, "RPBE": -0.94}}, "rise_from_the_clean_face_eV": {"rev-vdW-DF2": 1.42, "r²SCAN+rVV10": 1.8, "optB88-vdW": 1.28, "RPBE": 1.42, "range": "0.52 eV, 35% of their mean size (0.52 eV without RPBE)", "signs": "agree"}, "in_rev-vdW-DF2": {"bonded": "Al to 4 Al; H to 1 Al", "bonded_on_the_clean_face": "Al to 2 Al and 2 Rh; H to 1 Rh", "bonds_to_the_slab_Å": {"Al1–Al(l)": [2.66, 2.69, 2.69, 2.73], "H6–Al(l)": [1.73]}, "own_bonds_Å": {"Al1–C2": 1.97, "C2–H3": 1.1, "C2–H4": 1.1, "C2–H5": 1.1, "Al1–H6": 1.84}, "bader_charge_e": -0.29, "bader_charges_e": {"Al1": 1.25, "C2": -0.71, "H3": 0.01, "H4": 0.01, "H5": 0.01, "H6": -0.85}, "work_function_eV": {"the_layer_alone": 4.21, "with_it": 4.13}, "wavenumbers_cm-1": "62 86 92 139 187 219 494 624 633 640 972 1164 1350 1396 1398 2933 3015 3016", "structure_Å": "Al1 0.00 0.00 4.24; C2 0.74 -0.51 5.99; H3 1.64 -1.13 5.86; H4 0.00 -1.09 6.57; H5 1.01 0.38 6.57; H6 -1.45 1.02 4.74; Al(l) 1.45 -1.04 2.18; Al(l) -1.19 -1.07 2.08; Al(l) -1.98 1.38 3.13; Al(l) 0.60 1.47 2.07"}, "doubts": ["Some of these results are doubtful; see the notes after them."], "notes_on_the_results": {"doubts": ["AlH(CH3)* moves distant atoms of the slab or the layer by up to 0.66 Å, so its energy may include a change of the face itself.", "In rev-vdW-DF2 1 of 5 starts of AlH(CH3)* didn't stay as they were. The lowest of those moved an atom of the surface by 1.6 Å, 0.08 eV below the given state, which may be short-lived.", "AlH(CH3)* on the clean face is 0.62 eV higher in rev-vdW-DF2 in the lowest pose found with no bond past the usual limit."]}, "run_times": ["a search for a fragment's layers with the learned potential PET-MAD (84 atoms): 952 s on 16 vCPUs (AMD EPYC).", "anneals by molecular dynamics, and relaxations with a learned potential, and not DFT (80 atoms): 127 s on one shared H100.", "relaxations with a learned potential, and not DFT, 2 runs (80 to 86 atoms): 1 to 23 s each on one shared H100.", "rev-vdW-DF2 relaxation of a slab in our DFT code, 8 runs (80 to 86 atoms): 39 to 418 s each on 16 vCPUs (AMD EPYC, Intel Xeon).", "rev-vdW-DF2 single point on a slab in our DFT code, with a search for lower electronic states, 5 runs (80 to 86 atoms): 32 to 377 s each on 16 vCPUs (AMD EPYC, Intel Xeon).", "a search for a fragment's poses with the learned potential PET-MAD (86 atoms): 202 s on 16 vCPUs (AMD EPYC).", "r²SCAN+rVV10 single point on a slab in our DFT code, with a search for lower electronic states, 2 runs (80 to 86 atoms): 127 to 458 s each on 16 vCPUs (AMD EPYC, Intel Xeon).", "optB88-vdW single point on a slab in our DFT code, with a search for lower electronic states, 2 runs (80 to 86 atoms): 44 to 67 s each on 16 vCPUs (AMD EPYC, Intel Xeon).", "RPBE single point on a slab in our DFT code, with a search for lower electronic states, 2 runs (80 to 86 atoms): 55 to 79 s each on 16 vCPUs (Intel Xeon).", "rev-vdW-DF2 force constants of an adsorbate by finite differences in our DFT code (86 atoms): 750 s on 16 vCPUs (Intel Xeon)."]}